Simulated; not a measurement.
{"formula": "V2MnCo3Ga2", "space_group": "Pn-3m", "property": "optical response and colour of a metal", "method": {"name": "r²SCAN", "program": "dft", "known_error": "In our tests on 21 metals, its reflectance near 633 nm missed the measured one by 4 percentage points in the median, but by 19 to 28 in copper, TiN and AuAl₂, and in an earlier test by 38 in VN."}, "notes": ["The spectrum is that of independent particles, without local fields or spin–orbit coupling. The free electrons' damping isn't calculated, but taken as 0.1 eV. The transitions between bands are smeared by 0.1 eV, and their lifetimes, which would smooth peaks and dips, are left out.", "A reflectance is a flat surface's at normal incidence, and the colour is that of its mirror reflection in daylight. They and ε are means over polarisations. The film is free-standing and has that mean ε, and the sunlight is AM1.5G. The sphere is far smaller than the wavelength, and a value for a range is a mean over photon energy.", "These are the figures of the magnetic order that is given, and can change much with that order. The plasma energy and colour can be far off if the moments are false.", "The lowest plasmon is taken as the first energy at which ε₁ rises through zero with an ε₂ under 2, or under 5 if that zero is sharp. The strongest peak of energy loss can lie far higher. Over 8 eV ε₁ often grazes zero, so the plasmon can be many eV wide, and another zero could have counted. Its energy hasn't been tested against measurement.", "The remaining notes are on the crystal's structure and ground state.", "r²SCAN puts the magnetic metals Cr, Fe and Co too low in energy beside many of their compounds, so one that has been made can seem unstable, most of all where that element is among its competing phases.", "r²SCAN can give a metal moments that are too large, or that the real one lacks, and can choose the wrong order."], "structure": {"origin_choice": 2, "cell": {"a": 5.748}, "sites": [["V", "4b", 0, 0, 0], ["Mn", "2a", 0.25, 0.25, 0.25], ["Co", "6d", 0.25, 0.75, 0.75], ["Ga", "4c", 0.5, 0.5, 0.5]], "relaxed_in": "r²SCAN", "starting_structure": "a calculated one from the Materials Project"}, "values": {"unscreened_plasma_energy_of_free_electrons_eV": 2.05, "lowest_plasmon_eV": 16.88, "interband_onset_eV": null, "reflectance_percent": {"450 nm": 61, "550 nm": 61, "633 nm": 53, "650 nm": 53}, "permittivity_at_633_nm": {"ε1": 23, "ε2": 25}, "interband_ε2": {"0.5 eV": 38, "0.75 eV": 35, "1 eV": 27, "1.25 eV": 24, "1.5 eV": 20, "2 eV": 26, "3 eV": 23, "5 eV": 7.3}, "colour_CIELAB": {"L*": 82, "a*": -5, "b*": -2, "C*": 5}, "sunlight_absorbed_by_an_opaque_piece_percent": 45, "daylight_through_a_10_nm_film_percent": 11, "absorption_of_a_small_sphere_in_water_um2_per_um3": {"400 to 700 nm": 7.7, "700 to 1350 nm": 3.5}, "mean_interband_ε2_from_800_to_2500_nm": 29}, "ground_state": {"method": "r²SCAN", "program": "dft", "energy_above_hull_meV_per_atom": 39, "magnetic_order": "ferrimagnetic"}, "notes_on_the_results": {"notes": ["The mean ε₁ first rises through zero at 0.32 eV, but with an ε₂ of 51 that is too damped to count as a plasmon. The lowest zero that is sharp, or has little loss, is the plasmon at 16.88 eV.", "Up to 8 eV, the mean ε₂ of the transitions between bands has a local peak of 43 at 2.3 eV. It is already over 1 at 0.3 eV, the lowest energy that is looked at, so no onset is given. A clear window, in which it stays under 1 just above the plasmon, is looked for only where the plasmon lies under 5 eV.", "The absorption of a small sphere of it in water has no strong, clear peak between 0.5 and 5 eV, but rises to 72 μm² per μm³ by 5 eV. The sphere's plasmon needs ε₁ near −3.5 and a small ε₂."]}, "run_times": {"this_property": ["r²SCAN single point with independent-particle optics (16 atoms, 500 k-points, 243 bands, k·p interpolation between the k-points, spin-polarised): 61 s on 16 vCPUs (AMD EPYC)."]}}